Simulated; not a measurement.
{"material": "perovskite CaTiO₃ with 1 Sn for Ti in 8 formula units, stress-free", "wanted": "its permittivity, soft modes and gap, as a capacitor's dielectric", "series": ["perovskite ATiO₃ with 1 Sn for Ti in 8 formula units, stress-free: A changes", "perovskite CaTiO₃ with 1 M for Ti in 8 formula units, stress-free: M changes", "perovskite CaTiO₃ with n times 1 Sn for Ti, with its cations in a quasi-random order, stress-free: the share changes"], "method": "Plane-wave PAW DFT in VASP 6.6.1 (a patched build, r10), at 0 K and without spin, in a neutral periodic cell, Ca₈Ti₇SnO₂₄. It has a cutoff of 600 eV, mostly the GW potentials, a correction for Pulay stress, and 8 k-points, moved a quarter of a step off Γ. The learned potential PET-MAD searched for distortions from 34 shaken starts, and PBEsol relaxed its lowest minimum. Each functional relaxed the atoms and the lattice itself, and went on downhill wherever a vibration at Γ was unstable, alone or with a strain, whose stiffness was taken from the learned potential. So only distortions with this cell's period were tried. Force constants are by central differences: along all 117 directions in PBEsol, and along the soft and polar ones (21 in r²SCAN+rVV10 and 30 in the LDA) in the others, with PBEsol's between the rest. Optical permittivities and Born charges are by perturbation theory, which VASP doesn't have for meta-GGAs. So each permittivity that is labelled r²SCAN+rVV10 has that functional's structure and forces, but PBEsol's optical part and Born charges on that structure. For fields of 1 MV/cm, the atoms are relaxed at fixed strain under the field's forces on their zero-field Born charges, with the symmetry that the field leaves. Gaps are on a finer mesh through Γ. A hybrid's is for the r²SCAN+rVV10 structure, as PBEsol's gap there plus the hybrid's change from it on a coarse mesh. The dielectric-dependent hybrid is PBE0 with its share of exact exchange set to 1 over PBEsol's mean optical permittivity there.", "definitions": "Permittivities are relative and at fixed strain, for one domain with classical ions at 0 K, and have no part from moving walls, hopping defects or carriers. a, b and c are the conventional axes of the ideal perovskite structure, as this cell deforms them. Where it shears them, values along a, b and c are along the three perpendicular directions that lie nearest to them. A mean is a third of the trace. A numerical range is for every force constant being 0.1 eV/Å² stiffer or softer, and a permittivity is given as over a value where a direction that carries a dipole is too flat to resolve. The permittivity between two fields is the change in electric displacement over the change in field, each applied to the relaxed cell. An axis's soft mode is the lowest transverse vibration that gives at least a tenth of the ions' permittivity along it, or else the one that gives most. Where several give about a tenth, a slight change in the forces can change which that is. A negative frequency is an imaginary one. A polar distortion is one that allows a polarisation which the ions on their ideal sites wouldn't, and may be only a dopant's off-centring. Shifts are from the nearest ideal sites, less the anions' mean shift. Their polarisation has no part from the electrons, and includes that of the atoms that move around a dopant or vacancy, which isn't ferroelectricity. Space groups hold within 0.012 Å, and coordinations are Hoppe's effective ones. A cell's framework is the bonds of the cations on Ti's sites, up to 1.3 times each one's mean length. The cell counts as its phase while it keeps most of the ideal framework's bonds, gains few others, and keeps roughly its shape, so it may be tilted, distorted, or rebuilt around a dopant.", "known_errors": ["Against measurements, where the first method is judged by marks that were set beforehand. In these checks alone, a cell with any polar distortion counts as having a 1/ε of 0, since none of the measured crystals is ferroelectric.", "1/ε of titanates and KTaO₃ at room temperature, in r²SCAN+rVV10, PBEsol and the LDA: 5 values are off by a mean 46%, 61% and 32%, or with signs −43%, −61% and −12% (mark 20%). That misses. Scored again afterwards, with each polar cell's own permittivity: 5 values are off by a mean 36%, 42% and 32%, or with signs −33%, −41% and −12%.", "1/ε of rutile, titanates and BaZrO₃ under 50 K, in r²SCAN+rVV10, PBEsol and the LDA: 6 values are off by a mean 32%, 49% and 31%, or with signs −27%, −49% and −2.7% (mark 20%). That misses.", "1/ε between undoped oxides or their axes, in r²SCAN+rVV10, PBEsol and the LDA: 20 changes are off by 23%, 24% and 26% of their mean size (mark 50%); the sign is right in 20, 20 and 20 of 20 (mark 80%). That passes. Scored again afterwards, with each polar cell's own permittivity: 20 changes are off by 24%, 26% and 26% of their mean size; the sign is right in 20, 19 and 20 of 20.", "1/ε with doping or alloying, in rutile, perovskites and MgO, where Al in rutile has only a sign, in r²SCAN+rVV10, PBEsol and the LDA: 7 changes are off by 132%, 122% and 136% of their mean size (mark 50%); the sign is right in 8, 5 and 7 of 10 (mark 80%). That misses. Scored again afterwards, with each polar cell's own permittivity: 7 changes are off by 62%, 72% and 63% of their mean size; the sign is right in 8, 6 and 7 of 10.", "Whether a crystal, alloy or strained film is ferroelectric when cold, in r²SCAN+rVV10, PBEsol and the LDA: it's right in 17, 15 and 17 of 19 (mark 80%). That passes.", "SrTiO₃'s permittivity between ±1 MV/cm at room temperature, from a fit that is probably extrapolated, and which of two directions in rutile a field lowers more, in r²SCAN+rVV10, PBEsol and the LDA: 1 value is off by 39%, 54% and 17%, or with signs 39%, 54% and 17% (mark 30%); the sign is right in 1, 1 and 1 of 1 (mark 100%). That misses.", "Undoped oxides' soft modes at room temperature, in r²SCAN+rVV10, PBEsol and the LDA: 11 values are off by a mean 17%, 27% and 15%, or with signs −14%, −27% and −9% (mark 15%). That misses.", "Undoped oxides' lattice constants at room temperature, in r²SCAN+rVV10, PBEsol and the LDA: 12 values are off by a mean 0.2%, 0.3% and 1.2%, or with signs −0.2%, −0.3% and −1.2% (mark 0.5%). That passes.", "Undoped oxides' optical permittivity, which for the first method is PBEsol's on its structure, in r²SCAN+rVV10, PBEsol and the LDA: 7 values are off by a mean 15%, 16% and 15%, or with signs 15%, 16% and 15% (mark 10%). That misses.", "Undoped oxides' gaps, mostly optical ones, in HSE06, the dielectric-dependent hybrid, r²SCAN+rVV10, PBEsol and the LDA: 18 values are off by a mean 8%, 6%, 29%, 42% and 40%, or with signs −2.6%, 3.0%, −29%, −42% and −40% (mark 10%); 11 changes are off by 38%, 20%, 38%, 48% and 43% of their mean size (mark 50%); the sign is right in 10, 11, 10, 9 and 10 of 11 (mark 80%). That passes.", "Undoped CaTiO₃'s permittivity in r²SCAN+rVV10 is about 290 to 590 along its axes, against a measured 170 at room temperature (quoted by Železný and others).", "A ferroelectric cell's permittivity is that of one frozen domain. So a dopant or strain that makes it more polar can lower it here, and yet raise it at room temperature, by bringing the Curie point nearer. No such permittivity has a check against measurements.", "A finer k-mesh moved a soft mode's force constant by up to 0.1 eV/Å² in rutile, anatase and SrTiO₃, which is about 3% of a permittivity of 100, and 30% of one of 1,000. Equivalent axes can differ by as much. Four cases were repeated whole on finer meshes, which moved their gaps by under 1%.", "In the first 63 repeats in Quantum ESPRESSO, with other potentials, PBEsol's 1/ε differed by a median 3%. Soft crystals differed more: KTaO₃'s permittivity was about 330 here and 2,500 there, and BaO's 109 and 75.", "A doped cell is one arrangement, and not an average over them. So the arrangement, and the cell's shape, can decide the sign of a change, and of a trend with the share.", "The learned potential slightly favours polar forms. Of the first 135 cells that were searched again from another seed, two ended lower, by 1 and 4 meV per formula unit. "], "doubts": ["Some of these results are doubtful; see the notes after them."], "principal_static_permittivities": {"r²SCAN+rVV10": [160, 197, 227], "PBEsol": [133, 142, 204]}, "its_share_of_the_ions'_permittivity": {"r²SCAN+rVV10": [0.28, 0.38, 0.2], "PBEsol": [0.21, 0.24, 0.24]}, "the_cell's_lowest_and_highest_optical_vibration_per_cm": {"PBEsol": [74, 786]}, "gap_eV": {"r²SCAN+rVV10": 2.92, "PBEsol": 2.56, "HSE06": 4.1, "dielectric-dependent hybrid": 4.1}, "dielectric-dependent_hybrid's_share_of_exact_exchange": 0.17, "space_group": {"r²SCAN+rVV10": "P1, with a polar distortion", "PBEsol": "P1, with a polar distortion", "LDA": "P1, barely polar"}, "a_b_c_A": {"r²SCAN+rVV10": [3.831, 3.819, 3.834], "PBEsol": [3.829, 3.814, 3.833]}, "angles_deg": {"r²SCAN+rVV10": [90.0, 88.9, 89.9], "PBEsol": [90.0, 88.8, 89.9]}, "volume_per_formula_unit_A3": {"r²SCAN+rVV10": 56.07, "PBEsol": 55.95}, "polarisation_of_the_ions'_shifts_by_formal_charges_uC_per_cm2": {"r²SCAN+rVV10": 5.5, "PBEsol": 7.3}, "what_explains_them_in_r²SCAN+rVV10": {"by_element": {"Ca": {"shortest_bond_A": 2.297, "coordination": 7.5, "largest_shift_A": 0.28}, "Ti": {"shortest_bond_A": 1.904, "coordination": 5.9, "largest_shift_A": 0.07}, "Sn": {"shortest_bond_A": 2.03, "coordination": 6.0, "largest_shift_A": 0.0}, "O": {"largest_shift_A": 0.53}}, "framework's_bonds": {"ideal": 48, "lost": 0, "new": 0}, "valence_edge": {"elements'_shares": {"O": 0.95}}, "conduction_edge": {"elements'_shares": {"Ti": 0.95}}}, "changes": {"from": "perovskite CaTiO₃, stress-free", "the gap, in eV": {"r²SCAN+rVV10": 0.08, "PBEsol": 0.13, "HSE06": 0.13, "dielectric-dependent hybrid": 0.24, "methods_agree_on_the_sign": "yes"}}, "r²SCAN+rVV10_structure": {"cell_A": [[7.661, 0.004, 0.072], [0.004, 7.638, 0.001], [0.072, 0.001, 7.667]], "fractional_positions": {"Ca": "0.0230 0.9966 0.0227; 0.0141 0.9965 0.5255; 0.9681 0.5016 0.9874; 0.9794 0.5022 0.4735; 0.5199 0.9973 0.0297; 0.5302 0.9972 0.5132; 0.4855 0.5040 0.9773; 0.4746 0.5043 0.4776", "Ti": "0.2462 0.2539 0.2479; 0.2471 0.7519 0.2558; 0.2463 0.7522 0.7571; 0.7470 0.2486 0.2557; 0.7486 0.2473 0.7553; 0.7496 0.7503 0.2508; 0.7457 0.7458 0.7492", "Sn": "0.2509 0.2499 0.7494", "O": "0.2984 0.2023 0.0054; 0.0017 0.2876 0.2043; 0.2031 0.9984 0.2815; 0.2041 0.2980 0.4930; 0.9932 0.2010 0.7955; 0.2837 0.9931 0.6884; 0.2911 0.7954 0.9979; 0.0008 0.7115 0.2087; 0.2982 0.5000 0.2169; 0.2106 0.7049 0.4976; 0.0009 0.7948 0.7881; 0.2174 0.5069 0.8088; 0.7073 0.2891 0.9995; 0.5018 0.2110 0.2933; 0.7781 0.9992 0.2049; 0.7947 0.2114 0.4971; 0.5084 0.2997 0.7019; 0.6978 0.0004 0.7759; 0.7116 0.7123 0.9997; 0.5010 0.7874 0.2890; 0.7233 0.5002 0.2936; 0.7904 0.7878 0.4983; 0.5029 0.7064 0.7096; 0.8035 0.5014 0.7234"}}, "notes_on_the_results": {"doubts": ["The functionals differ more than twofold on the polarisation of its ions' shifts, so their static permittivities are for different states.", "In r²SCAN+rVV10 and PBEsol the cell is polar, so its permittivity may be a frozen ferroelectric's, and far from that at room temperature."]}, "run_times": ["a search with the learned potential PET-MAD, 3 runs (20 to 40 atoms): 67 to 182 s each on 16 vCPUs (AMD EPYC, Intel Xeon).", "PBEsol relaxation in VASP, 2 runs (40 atoms): 332 to 339 s each on 32 vCPUs (AMD EPYC).", "PBEsol forces on displaced atoms in VASP, 13 runs (40 atoms): 1,336 to 2,272 s each on 32 vCPUs (AMD EPYC, Intel Xeon).", "r²SCAN+rVV10 relaxation in VASP (40 atoms): 826 s on 32 vCPUs (AMD EPYC).", "PBEsol permittivity and Born charges by perturbation theory in VASP, 2 runs (40 atoms): 2,222 to 2,636 s each on 32 vCPUs (AMD EPYC).", "r²SCAN+rVV10 forces on displaced atoms in VASP, 9 runs (40 atoms): 632 to 1,375 s each on 32 vCPUs (AMD EPYC).", "r²SCAN+rVV10 relaxation under constant forces in VASP, 8 runs (40 atoms): 1,223 to 1,970 s each on 32 vCPUs (AMD EPYC).", "r²SCAN+rVV10 levels on a fine mesh in VASP (40 atoms): 1,072 s on 32 vCPUs (Intel Xeon).", "PBEsol relaxation under constant forces in VASP, 2 runs (40 atoms): 930 to 1,027 s each on 32 vCPUs (AMD EPYC).", "PBEsol levels on a fine mesh in VASP, 2 runs (40 atoms): 617 to 818 s each on 32 vCPUs (AMD EPYC, Intel Xeon).", "LDA relaxation in VASP (40 atoms): 680 s on 32 vCPUs (Intel Xeon).", "LDA forces on displaced atoms in VASP, 5 runs (40 atoms): 431 to 1,360 s each on 32 vCPUs (AMD EPYC, Intel Xeon).", "LDA permittivity and Born charges by perturbation theory in VASP (40 atoms): 1,533 s on 32 vCPUs (AMD EPYC).", "LDA relaxation under constant forces in VASP, 2 runs (40 atoms): 834 to 1,043 s each on 32 vCPUs (AMD EPYC).", "LDA levels on a fine mesh in VASP (40 atoms): 524 s on 32 vCPUs (AMD EPYC).", "HSE06 single point in VASP, 3 runs (20 to 40 atoms): 344 to 971 s each on 32 vCPUs (AMD EPYC, Intel Xeon).", "dielectric-dependent hybrid single point in VASP (40 atoms): 930 s on 32 vCPUs (AMD EPYC).", "PBEsol relaxation in VASP, 4 runs (20 atoms): 103 to 178 s each on 16 vCPUs (AMD EPYC, Intel Xeon).", "PBEsol forces on displaced atoms in VASP, 4 runs (20 atoms): 582 to 704 s each on 16 vCPUs (AMD EPYC, Intel Xeon).", "r²SCAN+rVV10 relaxation in VASP, 2 runs (20 atoms): 630 to 691 s each on 16 vCPUs (AMD EPYC).", "PBEsol permittivity and Born charges by perturbation theory in VASP, 2 runs (20 atoms): 832 to 872 s each on 16 vCPUs (AMD EPYC).", "r²SCAN+rVV10 forces on displaced atoms in VASP, 5 runs (20 atoms): 498 to 1,066 s each on 16 vCPUs (AMD EPYC, Intel Xeon).", "LDA relaxation in VASP, 2 runs (20 atoms): 141 to 183 s each on 16 vCPUs (AMD EPYC, Intel Xeon).", "LDA forces on displaced atoms in VASP, 3 runs (20 atoms): 151 to 623 s each on 16 vCPUs (AMD EPYC).", "PBEsol levels on a fine mesh in VASP, 2 runs (20 atoms): 107 to 136 s each on 16 vCPUs (Intel Xeon)."]}